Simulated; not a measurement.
{"formula": "MnGaNbO6", "space_group": "P4_2nm", "property": "orbital make-up of the electronic states", "method": {"name": "r²SCAN+U (U = 1.7 eV on Mn), with Löwdin's projections of the states", "program": "our DFT code", "known_error": "In our tests on eleven compounds of Cr to Ni, VASP's U, which acts on other orbitals than our DFT code's, gave the d states 1 to 9 points more of the valence edge, in one made the lowest empty state another band's, and moved the d states' centre up by up to 0.4 eV and the anion's p down by up to 0.6 in the five where those were compared, while another choice of orbitals often changes a share by 10 to 60% of itself."}, "notes": ["Our DFT code projects the states on free atoms' orbitals, made orthogonal by Löwdin's method, and our own script averages over energy, so counts and shares are approximate.", "A shell's centre is the mean energy of the middle 80% of its filled states, over all its element's atoms, and its marks are the means around their 10% and 90% points. Its count includes its share of the bonds, so a formally empty shell has one too.", "What a shell has below the lowest energy that is counted, as in the 2s bands of N, O and F, is left out, so its count can be short.", "Energies are from the valence-band top, and states are counted down to −12 eV, or −17 for Ga 4s. A shell may have gaps between its marks, so its centre is a mean and needn't be a level. Weight in a distant band can pull a mark far out, and the centre too.", "The U lowers the filled states of the shell that it acts on and raises the empty ones, so these figures depend on its size.", "The shares of the highest filled and the lowest empty state are means over any states that are degenerate with them. Those within 0.3 eV can differ, since a flatter band nearby can outweigh that state.", "The rest of the states lies in shells that aren't named, such as most elements' outer s, or in no orbital, as between the atoms. Most metals' empty p shells aren't projected on, so their neighbours' counts and shares take in part of that weight.", "The remaining notes are on the crystal's structure and ground state.", "In our tests on oxides, the gap in r²SCAN with a U missed measured ones by 0.5 eV on average, and was about as often too wide as too narrow.", "r²SCAN+U can choose the wrong magnetic order, or give one to a crystal that really has none."], "structure": {"cell": {"a": 4.569, "c": 8.895}, "sites": [["Mn", "2a", 0, 0, 0], ["Ga", "2a", 0, 0, 0.3318], ["Nb", "2a", 0, 0, 0.665], ["O", "4c", 0.1907, 0.1907, 0.1615], ["O", "4c", 0.1932, 0.1932, 0.8375], ["O", "4c", 0.2046, 0.2046, 0.5011]], "relaxed_in": "r²SCAN+U (U = 1.7 eV on Mn)", "starting_structure": "a calculated one from the Alexandria database"}, "values": {"filled_shells": {"Mn 3d": {"electrons_per_atom": 4.7, "centre_eV": -4.24, "lower_mark_eV": -6.0, "upper_mark_eV": -1.6}, "Ga 4s": {"electrons_per_atom": 0.5, "centre_eV": -6.36, "lower_mark_eV": -7.2, "upper_mark_eV": -3.4}, "Ga 4p": {"electrons_per_atom": 0.7, "centre_eV": -4.41, "lower_mark_eV": -6.1, "upper_mark_eV": -2.0}, "Nb 4d": {"electrons_per_atom": 2.4, "centre_eV": -4.19, "lower_mark_eV": -6.3, "upper_mark_eV": -1.9}, "O 2p": {"electrons_per_atom": 4.9, "centre_eV": -2.92, "lower_mark_eV": -5.7, "upper_mark_eV": -0.9}}, "shares_within_0.3_eV_of_the_valence_band_top_percent": {"O 2p": 98, "Mn 3d": 1, "the rest": 1}, "shares_within_0.3_eV_of_the_conduction_band_bottom_percent": {"Mn 3d": 45, "O 2p": 26, "Nb 4d": 21, "the rest": 7}, "shares_of_the_highest_filled_state_percent": {"O 2p": 99, "Mn 3d": 1}, "shares_of_the_lowest_empty_state_percent": {"Mn 3d": 47, "Nb 4d": 23, "O 2p": 23, "the rest": 7}}, "ground_state": {"method": "r²SCAN+U", "program": "our DFT code", "energy_above_hull_meV_per_atom": 33, "magnetic_order": "antiferromagnetic"}, "run_times": {"this_property": ["Our DFT code, r²SCAN+U single point with density of states (36 atoms, 4×4×4 k-mesh, 9×9×9 k-mesh for the density of states, spin-polarised): 1.9 min on 16 vCPUs (AMD EPYC)."]}}